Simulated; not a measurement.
{"formula": "Ca2PtScO6", "space_group": "P2_1/c", "property": "electric field gradients and quadrupole couplings", "method": {"name": "r²SCAN", "program": "dft", "known_error": "In our tests on 74 crystals, none a known magnet or with a U, 83 quadrupole couplings lay typically 10% from the measured ones, but small ones can be far off, and in four salts with nearly degenerate d orbitals Fe's Mössbauer splittings were mostly 1.6 to 3 times too large."}, "notes": ["The gradients are for atoms at rest. Vzz is the tensor's principal value of largest size. A coupling is the size of eQVzz/h, for the isotope's tabulated quadrupole moment Q (Stone, IAEA, INDC(NDS)-0833, 2021). A site's number counts its element's sites in the structure's order.", "Spin–orbit coupling is left out, which can move the gradients at and beside Pt. In our tests it moved some heavy elements' by next to nothing, and Bi's in Bi₂Se₃ by over half.", "The gradients are those of the magnetic state, whose order, uneven filling of the orbitals or slight distortion can give a site a gradient or an asymmetry that the structure's symmetry forbids. Where it makes a site's atoms differ, the largest is given. An NQR line leaves out the hyperfine field of that order, which would split it.", "The remaining notes are on the crystal's structure and ground state.", "Without a U, r²SCAN can turn an insulating oxide or halide with moments into a metal.", "r²SCAN can give a metal moments that are too large, or that the real one lacks, and can choose the wrong order."], "caution": "Some of these results are doubtful; see the notes after them.", "structure": {"cell": {"a": 5.45, "b": 5.619, "c": 9.486, "beta": 124.8}, "sites": [["Ca", "4e", 0.2362, 0.0551, 0.7501], ["Pt", "2a", 0, 0, 0], ["Sc", "2d", 0.5, 0, 0.5], ["O", "4e", 0.1414, 0.2094, 0.4497], ["O", "4e", 0.2432, 0.6979, 0.4502], ["O", "4e", 0.3387, 0.0307, 0.2434]], "relaxed_in": "r²SCAN", "starting_structure": "a calculated one from the Alexandria database"}, "values": {"sites": {"Ca": {"Vzz_1e21_V_per_m2": -2.28, "asymmetry": 0.06, "isotope": "43Ca", "quadrupole_coupling_size_MHz": 2.25, "highest_NQR_line_MHz": 0.482}, "Pt": {"Vzz_1e21_V_per_m2": null}, "Sc": {"Vzz_1e21_V_per_m2": -0.69, "asymmetry": 0.78, "Vzz_axis": "at 29° to its shortest bond (to O)", "isotope": "45Sc", "quadrupole_coupling_size_MHz": 3.65, "highest_NQR_line_MHz": 0.731}, "O1": {"Vzz_1e21_V_per_m2": 10.5, "asymmetry": 0.39, "isotope": "17O", "quadrupole_coupling_size_MHz": 6.48, "highest_NQR_line_MHz": 1.89}, "O2": {"Vzz_1e21_V_per_m2": 10.7, "asymmetry": 0.23, "isotope": "17O", "quadrupole_coupling_size_MHz": 6.65, "highest_NQR_line_MHz": 1.97}, "O3": {"Vzz_1e21_V_per_m2": 10.8, "asymmetry": 0.13, "isotope": "17O", "quadrupole_coupling_size_MHz": 6.67, "highest_NQR_line_MHz": 1.99}}}, "ground_state": {"method": "r²SCAN", "program": "dft", "energy_above_hull_meV_per_atom": 17, "magnetic_order": "ferromagnetic"}, "notes_on_the_results": {"notes": ["In 10²¹ V/m², Vzz comes out as −7.29 (asymmetry 0.80) at Pt. That isn't given as a value, since it's what is left of large parts that cancel, on which our codes have disagreed.", "At Ca, O1, O2 and O3, a coarser mesh of k-points may change the gradient by up to a quarter, or by 0.04 × 10²¹ V/m² where it is small.", "The remaining notes are on the crystal's structure and ground state.", "The moments vanish in a run with spin–orbit coupling, so the magnetic order that is given may exist only without it."]}, "run_times": {"this_property": ["r²SCAN single point with electric field gradients, 2 runs (20 atoms, spin-polarised): 59 s (378 k-points) and 1.8 min (768 k-points) on 16 vCPUs (AMD EPYC)."]}}